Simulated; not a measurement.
{"formula": "Sn2ICl3", "space_group": "C2/m", "property": "relaxed structure and formation energy", "method": {"name": "r²SCAN+rVV10", "program": "our DFT code", "known_error": "On crystals of molecules or chains in our tests, it missed measured formation enthalpies by 0.07 eV per atom and volumes by 3% on average. Its competing phases and elements may have used any of our builds. Put on one zero, their energies agreed within 0.13 meV per atom in nine of ten, but about one magnetic run in fifty ended in another state."}, "notes": ["A learned potential took the relaxation's first steps, and DFT finished it. No distortion of lower symmetry was looked for, except any that an order of spins or orbitals brings, so the crystal may be unstable against one.", "The values with spin–orbit coupling rest on a further run, with no atom moved. All the others leave it out. In our tests on six compounds, our DFT code and VASP differed by 0.01 eV per atom on average in the coupling's effect on the formation energy.", "The hull is built from a list of measured and predicted phases of these elements, in the same method. Most of those were relaxed by a learned potential and then loosely by DFT, which in a few left the potential's cell as it was.", "A label such as Sn1 counts that element's sites, in the structure's order.", "The formation energy is relative to grey Sn, solid I₂ and Cl₂ molecules.", "The gap of a halide in r²SCAN+rVV10 is typically 25 to 35% too narrow, by our tests."], "caution": "Some of these results are doubtful; see the notes after them.", "values": {"formation_energy_eV_per_atom": -0.993, "energy_above_hull_meV_per_atom": 61, "cohesive_energy_eV_per_atom": 3.05, "band_gap_eV": 2.59, "gap_is_direct": false, "least_direct_gap_eV": 2.69, "density_g_per_cm3": 3.93, "volume_Å3_per_atom": 33.18, "magnetic_order": "none", "formation_energy_with_spin_orbit_eV_per_atom": -0.98, "band_gap_with_spin_orbit_eV": 2.5, "least_direct_gap_with_spin_orbit_eV": 2.56, "dimensions_of_bonding": 1, "is_polar": false, "nearest_neighbours_Å": {"Sn–Cl": 2.58, "Sn–I": 3.06}, "neighbours": {"Sn1": "5 Cl (1 at 2.58, 2 at 2.77 and 2 at 2.97 Å) and 1 I at 3.57 Å [SnCl₅I octahedron, uneven bonds, angles 79 to 110°; 1 more I at 4.06 Å]", "Sn2": "3 Cl (1 at 2.60 and 2 at 2.93 Å) and 2 I at 3.06 Å", "I": "3 Sn (2 at 3.06 and 1 at 3.57 Å, the nearest two 87° apart)", "Cl1": "3 Sn (1 at 2.60 and 2 at 2.93 Å)", "Cl2": "3 Sn (1 at 2.58 and 2 at 2.97 Å)", "Cl3": "2 Sn at 2.77 Å (100° apart)"}, "lowest_mixture_of_other_formulas": [{"formula": "SnCl2", "space_group": "Pnma", "share_of_atoms": 0.5, "formation_energy_eV_per_atom": -1.218, "structure_is_from": "the Materials Project"}, {"formula": "SnICl", "space_group": "Pnma", "share_of_atoms": 0.5, "formation_energy_eV_per_atom": -0.889, "structure_is_from": "the Materials Project"}], "energy_above_that_mixture_meV_per_atom": 61}, "structure": {"cell": {"a": 17.954, "b": 4.23, "c": 11.781, "beta": 117.15}, "sites": [["Sn", "4i", 0.1339, 0, 0.3958], ["Sn", "4i", 0.369, 0, 0.0903], ["I", "4i", 0.0856, 0, 0.7007], ["Cl", "4i", 0.2244, 0, 0.0913], ["Cl", "4i", 0.2818, 0, 0.4104], ["Cl", "4i", 0.4045, 0, 0.7728]], "relaxed_in": "r²SCAN+rVV10", "before_relaxation": {"source": "a calculated one from the Alexandria database", "space_group": "C2/m", "cell": {"a": 19.432, "b": 4.346, "c": 13.658, "beta": 125.4}, "sites": [["Sn", "4i", 0.1341, 0, 0.4292], ["Sn", "4i", 0.3641, 0, 0.1278], ["I", "4i", 0.0967, 0, 0.6845], ["Cl", "4i", 0.2056, 0, 0.0587], ["Cl", "4i", 0.2545, 0, 0.3969], ["Cl", "4i", 0.4311, 0, 0.7282]]}}, "notes_on_the_results": {"notes": ["The crystal's relaxation moved far from the starting structure.", "Through its 1 I and 5 Cl, Sn1 shares edges with 4 Sn, and corners with 2 Sn (Sn–I–Sn 96°). Through its 2 I and 3 Cl, Sn2 shares edges with 4 Sn, and corners with 2 Sn (Sn–I–Sn 96°).", "The strongest bonds, judged by their lengths, form chains, and the shortest contact between those is Sn–Cl at 2.97 Å.", "Another structure of this formula, one from Alexandria in space group C2/m too, is level with the crystal, and has nearly the same volume.", "No moments survive from a start with parallel spins.", "The band gap is indirect, from a point near k = (0.5, 0, −0.22) to the zone-boundary point k = (1, 0, 0). At their nearest, the two edges' k-points lie 0.28 Å⁻¹ apart. The least direct gap lies at the zone-boundary point k = (1, 0, 0). Here k is in the reciprocal axes of the conventional cell."]}, "run_times": {"relaxation_and_ground_state": ["The learned potential PET-MAD, first guess at the structure, which DFT may not use (12 atoms): 9 s on 4 vCPUs (AMD EPYC).", "Our DFT code, r²SCAN+rVV10 single point, 2 runs (12 atoms, 24 k-points): 14 s and 23 s (spin-polarised) on 4 vCPUs (Intel Xeon).", "Our DFT code, r²SCAN+rVV10 relaxation, 3 runs (12 atoms): from 6 s (36 k-points, 2 steps) to 20 s (24 k-points, 14 steps) on 16 vCPUs (Intel Xeon), summing to 36 s.", "Our DFT code, r²SCAN+rVV10 single point with band energies (12 atoms, 36 k-points, bands at 65 k-points): 10 s on 16 vCPUs (AMD EPYC).", "Our DFT code, r²SCAN+rVV10 single point with band energies, 2 runs (12 atoms, 36 k-points): 17 s (bands at 15 k-points) and 22 s (bands at 10 k-points) on 4 vCPUs (Intel Xeon).", "Our DFT code, r²SCAN+rVV10+SOC single point with band energies (12 atoms, 24 k-points, bands at 12 k-points): 15 s on 16 vCPUs (AMD EPYC).", "Together these used 22 vCPU-minutes."]}}